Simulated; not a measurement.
{"formula": "MgTe", "space_group": "P6_3/mmc", "property": "point defect", "of": {"defect": "F on Te's site"}, "method": {"name": "DD-RSH-CAM supercell at one k-point, with the atoms held where r²SCAN+rVV10 left them after a search in PBEsol, and corrected for its size", "program": "VASP 6.6.1, with our DFT code for the band gap and the permittivities, and pydefect 0.10.1 for the correction", "known_error": "Seventeen donors' levels were 0.19 eV from measured ones on average, but the six deeper than 0.1 eV were 0.4 off and the worst 1.7."}, "notes": ["Charges from +1 to −1 were calculated, in a supercell of 48 atoms whose images lie 10.8 Å apart. There, at one mean-value k-point, away from Γ, VASP relaxed nine defect structures with PBEsol, and then, with r²SCAN+rVV10, the best at each charge that the defect held. A relaxation stops, often at its first step in the second functional, once it is predicted to gain under 4 meV more in the first or 8 meV in the second, and that gain is counted. One that runs out of steps may have up to 50 meV left. The size correction (after Kumagai and Oba) uses a static permittivity of 16.5 to 19.9 by axis.", "Only the nearest neighbours are listed, so longer bonds may be left out.", "A shallow level's depth isn't the hybrid's own, since the model takes its mass and permittivity from the study in r²SCAN.", "The remaining notes are on the crystal's structure and ground state.", "The gap in r²SCAN+rVV10 is typically 20 to 30% too narrow, by our tests.", "With spin–orbit coupling a gap in r²SCAN+rVV10 is usually too narrow, so it needn't be nearer the real one than the gap without."], "caution": "Some of these results are doubtful; see the notes after them.", "structure": {"cell": {"a": 4.191, "c": 6.839}, "sites": [["Mg", "2a", 0, 0, 0], ["Te", "2c", "1/3", "2/3", 0.25]], "relaxed_in": "r²SCAN+rVV10", "starting_structure": "a calculated one from the Open Quantum Materials Database"}, "values": {"host_band_gap_eV": 1.68, "stable_charges": [1, 0], "transition_levels": [{"charges": "+1/0", "above_valence_band_eV": 1.66, "below_conduction_band_eV": 0.01, "kind": "shallow donor"}]}, "ground_state": {"method": "r²SCAN+rVV10", "program": "our DFT code", "energy_above_hull_meV_per_atom": 23, "magnetic_order": "none"}, "notes_on_the_results": {"notes": ["VASP then ran DD-RSH-CAM on two of the defect's structures and on the perfect cell, with the atoms held. Those are the states that were stable in r²SCAN or might become so, and the hybrid hasn't tested any other charge. The valence-band top is the perfect cell's highest level, moved by r²SCAN's step from its k-point to the true top, and the gap of 1.7 eV is DD-RSH-CAM's by our DFT code. These values leave out spin–orbit coupling, which narrows the ground state's gap by 0.25 eV. DD-RSH-CAM's share of exact exchange falls from 100% at short range to 13% at long range, which is the inverse of the crystal's electronic permittivity, and is half way between at 0.4 Å.", "As the Fermi level rises through the gap, the defect's charge goes from +1 to 0. (+1/0) is shallow: no deeper state of its electron was found, and a hydrogen-like model with a calculated band mass of 0.29 free-electron masses binds it by roughly 0.013 eV. No negative state was found to be stable in the gap.", "Counting from the valence-band top, the study from r²SCAN+rVV10's energies, in HSE06's gap of 1.5 eV, has (+1/0) shallow, about 0.013 eV from the conduction-band bottom by a hydrogen-like model.", "At a charge of +1, it has 2 Mg at 1.95 Å, where Te had 6 Mg at 2.96 Å (of which 4 Mg are now 3.69 to 3.81 Å away), and lies 1.0 Å off the site.", "In DD-RSH-CAM some of the charge is in a band at a charge of 0, so that state is left out.", "At a charge of −1 the extra electrons spread widely from each of the search's usual starting structures that settled in PBEsol, whose conduction band lies too low. So four distorted starting structures were relaxed again at a k-point where that band lies 0.32 eV higher. The lowest structure that kept those electrons localised was relaxed in r²SCAN+rVV10 at the usual k-point, and kept them there too.", "These further numbers aren't settled. A state at a charge of 0 isn't counted, since some of the charge is in a band. If it is counted, then by DD-RSH-CAM's own states, at +1 and 0, (+1/0) lies 0.38 eV inside the conduction band. The energy of so spread an electron depends on the cell. At its one k-point, the perfect crystal's lowest empty level lies 0.81 eV above the conduction-band bottom, and the electron gains up to 0.22 eV by exchange with itself.", "The remaining notes are on the crystal's structure and ground state.", "The crystal lies 23 meV per atom above another structure of this formula, a measured one (COD 1538744) in space group P6_3mc."]}, "run_times": {"this_property": ["Our DFT code, r²SCAN DFPT permittivity and Born charges with their ground state (4 atoms, 196 k-points, 600-point k-mesh for the density and further k-points of its own for the field's response): 27 s on 4 vCPUs (AMD EPYC).", "Our DFT code, RPA@r²SCAN dielectric matrix at one q-point with its ground state (4 atoms, 2×2×2 k-mesh, 934 empty bands, 150 eV screening cutoff): 8 s on 16 vCPUs (AMD EPYC).", "Our DFT code, DD-RSH-CAM single point (4 atoms, 196 k-points): 18 s on 16 vCPUs (AMD EPYC).", "Our DFT code, DD-RSH-CAM's screened stand-in single point with band energies (4 atoms, 196 k-points, bands at 2 k-points): 28 s on 16 vCPUs (AMD EPYC).", "Our DFT code, r²SCAN single point, 2 runs (4 atoms): 4 s (144 k-points) and 6 s (486 k-points) on 4 vCPUs (AMD EPYC).", "Our DFT code, r²SCAN single point with band energies, 3 runs (4 atoms): from 3 s (144 k-points, bands at 21 k-points) to 7 s (144 k-points, bands at 65 k-points) on 4 vCPUs (AMD EPYC), summing to 15 s.", "Our DFT code, HSE06 single point with band energies (4 atoms, 196 k-points, bands at 2 k-points): 23 s on 16 vCPUs (AMD EPYC).", "Our DFT code, r²SCAN DFPT Γ-point phonons, permittivity and Born charges with their ground state (4 atoms, 196 k-points, 600-point k-mesh for the density and further k-points of its own for the field's response): 49 s on 4 vCPUs (AMD EPYC).", "pydefect, finite-size charge corrections, 10 runs: 2 to 3 s each on 4 vCPUs, summing to 21 s.", "Its runs, timed or not, include those on the perfect crystal, and the semilocal search for the defect's structures."]}}